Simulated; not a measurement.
{"formula": "BaPtSn3", "space_group": "I4mm", "property": "electron–phonon coupling and superconductivity", "method": {"name": "Harmonic phonons and their coupling to the electrons by linear response in PBEsol, with spin–orbit coupling, and then the isotropic Eliashberg equations, with an assumed μ* of 0.13, the conventional value (arXiv:cond-mat/9604124), which we take at the phonons' root mean square energy", "program": "dft", "known_error": "In our tests on 11 heavy superconductors it gave 0.4 to 3.4 times the measured transition temperatures, and typically 0.8 times."}, "notes": ["The mesh of phonons stands for a supercell 11 Å wide. The electrons' smearing of 0.4 eV, with which the phonons were calculated, can hide a weak charge-density wave. For the sums over the Fermi surface, the phonons and their coupling were interpolated onto a much denser mesh.", "A transition temperature of zero means that none was found down to 0.1 K.", "It's in PBEsol since we don't run r²SCAN's linear response with spin–orbit coupling."], "caution": "Some of these results are doubtful; see the notes after them.", "values": {"electron_phonon_coupling_lambda": 0.3, "lambda_by_the_element_that_moves": {"Ba": 0.06, "Pt": 0.06, "Sn": 0.18}, "three_lowest_branches_share_of_lambda_percent": 29, "most_strongly_coupled_share_of_the_zone_that_gives_half_of_lambda_percent": 39, "superconducting_temperature_K": 0.0, "superconducting_temperature_at_other_mu_star_K": {"0.10": 0, "0.16": 0}, "superconducting_temperature_anisotropic_K": 0.0, "sommerfeld_coefficient_with_phonon_enhancement_mJ_per_K2_per_mol_of_formula_units": 4.9, "states_of_both_spins_at_fermi_level_per_eV_per_atom": 0.32, "plasma_energy_eV": 3.9, "root_mean_square_fermi_speed_1e6_m_per_s": 0.69, "coupling_weighted_logarithmic_mean_phonon_energy_meV": 10, "coupling_weighted_root_mean_square_phonon_energy_meV": 12, "lambda_times_mean_square_phonon_energy_meV2": 47, "phonon_energy_below_which_half_of_lambda_lies_meV": 10, "highest_phonon_energy_meV": 23}, "structure": {"cell": {"a": 4.937, "c": 11.144}, "sites": [["Ba", "2a", 0, 0, 0], ["Pt", "2a", 0, 0, 0.3474], ["Sn", "2a", 0, 0, 0.5851], ["Sn", "4b", 0, 0.5, 0.2486]], "relaxed_in": "r²SCAN", "starting_structure": "a calculated one from the Materials Project"}, "ground_state": {"method": "r²SCAN", "program": "dft", "energy_above_hull_meV_per_atom": 0, "magnetic_order": "none"}, "notes_on_the_results": {"notes": ["The values aren't for the structure given, but for the one to which it relaxes again in PBEsol without spin–orbit coupling, where its volume is 2.7% smaller.", "With an eighth of the points on the mesh for the Fermi surface, λ comes out within 1%. The full mesh's density of states is within 3% of the converged one. The phonons' own mesh wasn't refined. The phonons were calculated directly at none of the wavevectors that would double the primitive cell, so an instability there could be missed."]}, "run_times": {"this_property": ["PBEsol single point, 2 runs (5 atoms): 6 s (75 k-points) and 16 s (800 k-points) on 4 vCPUs (Intel Xeon).", "PBEsol relaxation (5 atoms, 288 k-points, 6 steps): 16 s on 4 vCPUs (Intel Xeon).", "PBEsol+SOC DFPT electron–phonon coupling with its ground state, Boltzmann resistivity and Eliashberg equations (5 atoms, 243 k-points, 9-point q-mesh, 4,608-point fine k- and q-mesh): 75 min on 60 vCPUs (AMD EPYC).", "Together these used 75 vCPU-hours."]}}